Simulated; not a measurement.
{"material": "amorphous SiO₂/largely crystalline HfO₂ with an oxide layer of 75% Ce and 25% V", "family": "dipole layers between amorphous silica and largely crystalline hafnia", "design": {"dopant": "V", "codopant": "Ce", "share": 75}, "added_cations_1e14_per_cm2": {"Ce": 5.44, "V": 1.81}, "method": "Learned potentials made this structure. NEP89 quenched the two films, and PET-MAD relaxed them, and then, with every mass set to 25 u, melted the middle of the stack at 5000 K, held it at 3200 K for 4.5 ps, cooled it to 1400 K in 9 ps and then to 100 K, and relaxed it. r²SCAN at 500 eV (PAW, Γ point, dipole correction) then relaxed it for up to 12 steps, towards 0.12 eV/Å. Atoms tagged 0 stayed where the potentials put them, and those tagged 2 moved as one body. The undoped stacks' and crystalline oxides' values were calculated beforehand in the DFT code, with the same PAW files. A threshold shift is the vacuum step of a blank, which is the same stack with a layer of HfO₂, less this stack's.", "check_against_measurements": "This method missed its check: for six elements, differences between mean shifts were 0.32 V off, where 0.25 was allowed and predicting no change gives 0.44. That supports a large change's direction, and not its size. The other quantities are unchecked. No measured shift was compared for Ce. No measured shift was compared for V.", "limits": "There is no silicon channel, gate metal or fixed charge, and the layer was put at the interface by hand. The potentials have no explicit long-range electrostatics. PET-MAD's energies favour large dipoles more than r²SCAN's do, so it probably exaggerates differences between layers. The slab's free faces can set its gap. The melt's height is fixed by an assumed volume for each oxide, which the added thickness mostly repeats.", "note": "This is one small glass. Its step scatters from glass to glass by 0.6 to 1.2 V, depending on the layer, so only the mean of many is a prediction. A state's shares are as the DFT code divides it among the atoms, and another division would give other shares.", "zero_of_the_shifts": "The blank only adds HfO₂ to HfO₂, which should shift nothing, yet its vacuum step lies 0.26 ± 0.05 V from that of the stack with no layer, for an unknown cause. So the zero of these shifts is unsure by about that much, and those from the blank were mostly more negative than the measured ones.", "threshold_shift_of_all_cells_V": {"mean": -0.461, "standard_error": 0.061, "cells": 122, "mean_from_the_stack_with_no_layer": -0.198}, "r2SCAN": {"vacuum_step_hafnia_less_silica_eV": -1.056, "slab_gap_eV": 0.993, "highest_filled_state_shares": {"O": 0.93, "Si": 0.0, "Hf": 0.05, "Ce": 0.02, "V": 0.0}, "lowest_empty_state_shares": {"O": 0.03, "Si": 0.0, "Hf": 0.0, "Ce": 0.97, "V": 0.0}, "threshold_shift_V": -0.85, "largest_force_left_eV_per_angstrom": 0.094, "dopants": {"Ce": {"effective_coordination_number": 4.46, "oxygen_bond_angstrom": 2.188, "share_of_its_oxygens_on_Si": 0.43, "share_of_its_oxygens_on_Hf": 0.57}, "V": {"effective_coordination_number": 4.29, "oxygen_bond_angstrom": 1.757, "share_of_its_oxygens_on_Si": 0.0, "share_of_its_oxygens_on_Hf": 0.44}}, "Si_O_Si_bridges": 38, "oxygens_on_one_Si": 20, "O_O_bonds": 0}, "structure_from_the_learned_potentials": {"cell_angstrom": [10.5, 10.5, 30.0], "elements": "O O O O O Si O Si O O O O Si O Si O Si O Si O O O O Si O Si Si Si O Si O O O Si O Si Si O Si Si O O Si O O Si O Si O O O O O O O Si Si O O O O Si O O O O O O Si O O Si O Hf O O O O Hf Hf O O Hf O O Hf O O Hf O Hf O O O O O Hf O Hf O O O O O O O Hf O O O Hf Hf Hf O O Hf O Hf Hf O O O Hf Hf Hf O O O O O O Hf Hf Hf O O Hf O O O O O O Hf Ce O V O O O O O O V O O Ce O Ce O O O Ce O O O Ce O Ce", "tags": "0001011101010110011000000001011011100000001011011100110001011111101111011222212112112211212122221211222212212112211212122211112221121112111112121111111111111111111111111", "positions_angstrom": [[1.98, 3.914, 8.101], [7.871, 2.614, 8.218], [5.545, 5.747, 6.723], [5.38, 8.187, 10.698], [4.013, 0.08, 6.142], [8.865, 9.987, 15.965], [3.921, 6.195, 10.021], [1.23, 4.265, 12.687], [9.98, 6.447, 5.341], [10.117, 1.013, 12.482], [4.756, 4.007, 8.49], [4.562, 4.041, 11.352], [0.583, 4.335, 8.83], [7.12, 9.802, 9.9], [2.529, 1.61, 12.172], [0.914, 9.46, 9.08], [7.845, 2.907, 6.604], [2.026, 4.058, 14.132], [2.323, 10.153, 9.621], [8.814, 4.104, 6.082], [8.344, 1.584, 5.768], [6.611, 7.559, 8.4], [1.002, 4.284, 5.687], [5.262, 9.753, 6.759], [1.362, 9.98, 6.566], [8.335, 0.04, 6.29], [10.143, 5.045, 6.181], [9.966, 9.966, 12.94], [5.351, 8.254, 6.135], [4.27, 6.019, 15.793], [7.257, 10.001, 18.721], [2.798, 0.661, 8.394], [8.583, 6.072, 11.323], [7.979, 0.073, 11.032], [1.946, 3.1, 11.779], [9.176, 7.733, 5.979], [5.084, 4.227, 6.921], [10.095, 8.07, 7.276], [2.203, 3.553, 6.513], [0.196, 9.522, 7.631], [6.27, 3.27, 6.353], [4.989, 9.603, 8.346], [1.608, 4.875, 15.552], [9.394, 0.018, 7.546], [8.944, 0.982, 10.064], [4.849, 4.827, 9.974], [2.123, 1.965, 6.208], [3.852, 7.64, 10.846], [8.84, 9.407, 11.832], [6.45, 5.2, 10.134], [6.756, 10.362, 6.63], [8.835, 9.25, 5.362], [1.89, 1.08, 13.584], [3.623, 2.37, 15.605], [10.26, 2.956, 9.003], [2.582, 0.539, 6.795], [6.294, 7.138, 6.852], [3.032, 8.739, 9.942], [7.734, 7.048, 6.171], [1.058, 6.336, 15.138], [8.38, 3.445, 10.672], [7.579, 4.802, 11.214], [7.173, 4.119, 12.648], [3.247, 7.687, 12.317], [2.247, 0.568, 10.945], [10.331, 5.324, 7.784], [0.665, 3.726, 16.224], [0.697, 5.26, 10.126], [8.838, 2.45, 9.471], [5.29, 6.46, 16.996], [3.7, 4.014, 6.104], [6.022, 8.774, 9.348], [1.683, 9.195, 15.364], [1.829, 7.245, 23.131], [5.326, 0.562, 24.659], [0.078, 0.876, 22.833], [5.325, 3.369, 24.597], [1.777, 7.689, 20.896], [8.829, 1.995, 23.126], [8.786, 2.5, 12.807], [7.17, 7.379, 18.934], [1.826, 0.563, 24.654], [3.913, 9.108, 20.605], [0.542, 8.724, 12.805], [5.33, 8.622, 24.605], [5.329, 7.246, 23.136], [0.0, 2.17, 18.961], [1.642, 2.105, 20.912], [3.579, 9.911, 24.231], [0.173, 10.129, 19.114], [0.08, 9.913, 24.229], [5.315, 7.436, 20.982], [3.578, 0.877, 22.839], [8.829, 5.81, 24.656], [5.324, 5.809, 24.659], [7.082, 8.654, 22.654], [1.023, 9.02, 17.239], [0.078, 6.129, 22.837], [2.072, 7.726, 14.053], [7.673, 2.43, 18.702], [1.827, 5.809, 24.652], [3.578, 6.13, 22.836], [1.825, 3.37, 24.592], [7.078, 6.13, 22.844], [9.086, 0.828, 16.918], [3.572, 3.399, 22.642], [0.076, 4.658, 24.221], [4.968, 0.513, 17.12], [0.078, 8.65, 22.651], [1.76, 4.707, 20.774], [5.316, 6.43, 19.046], [3.574, 4.659, 24.223], [5.327, 1.995, 23.13], [8.746, 9.995, 20.777], [1.665, 0.498, 17.353], [7.08, 9.912, 24.235], [10.168, 3.936, 12.708], [1.827, 1.994, 23.123], [7.053, 8.859, 20.484], [1.831, 8.62, 24.6], [8.827, 3.371, 24.595], [0.073, 3.4, 22.638], [1.642, 6.312, 19.332], [7.12, 3.282, 20.48], [0.053, 3.595, 20.466], [5.356, 2.363, 20.991], [7.076, 3.404, 22.644], [7.078, 0.88, 22.845], [8.83, 8.622, 24.608], [9.624, 8.778, 16.703], [5.916, 4.81, 20.03], [7.076, 4.66, 24.228], [8.849, 0.79, 19.148], [10.37, 8.748, 20.581], [6.317, 2.674, 15.755], [8.833, 0.563, 24.656], [8.839, 6.107, 19.11], [5.504, 10.082, 20.931], [8.862, 2.582, 14.746], [3.774, 7.383, 15.084], [2.618, 2.426, 18.595], [3.587, 8.653, 22.649], [8.79, 7.448, 20.996], [8.829, 7.249, 23.137], [10.462, 6.943, 11.205], [2.183, 7.628, 17.934], [4.971, 2.214, 16.715], [3.521, 5.588, 19.2], [2.993, 5.142, 16.376], [1.326, 5.911, 12.512], [8.708, 4.676, 20.521], [4.948, 5.056, 14.651], [8.856, 2.123, 20.98], [1.642, 1.23, 19.185], [0.134, 5.012, 18.901], [4.926, 3.174, 18.057], [3.695, 3.618, 20.259], [8.189, 5.071, 17.522], [8.502, 3.216, 16.672], [10.337, 7.51, 18.992], [4.102, 1.72, 12.559], [4.629, 8.465, 18.814], [5.871, 9.108, 17.145], [9.516, 10.167, 14.489], [2.614, 10.461, 19.901], [7.364, 1.11, 12.1], [5.061, 3.394, 13.39], [7.302, 9.628, 15.748], [1.537, 1.673, 15.524]]}, "structure_after_r2SCAN": {"cell_angstrom": [10.5, 10.5, 30.0], "elements": "O O O O O Si O Si O O O O Si O Si O Si O Si O O O O Si O Si Si Si O Si O O O Si O Si Si O Si Si O O Si O O Si O Si O O O O O O O Si Si O O O O Si O O O O O O Si O O Si O Hf O O O O Hf Hf O O Hf O O Hf O O Hf O Hf O O O O O Hf O Hf O O O O O O O Hf O O O Hf Hf Hf O O Hf O Hf Hf O O O Hf Hf Hf O O O O O O Hf Hf Hf O O Hf O O O O O O Hf Ce O V O O O O O O V O O Ce O Ce O O O Ce O O O Ce O Ce", "tags": "0001011101010110011000000001011011100000001011011100110001011111101111011222212112112211212122221211222212212112211212122211112221121112111112121111111111111111111111111", "positions_angstrom": [[1.98, 3.914, 8.101], [7.871, 2.614, 8.218], [5.545, 5.747, 6.723], [5.365, 8.193, 10.691], [4.013, 0.08, 6.142], [8.749, 9.454, 15.833], [3.969, 6.114, 10.045], [1.288, 4.077, 12.636], [9.98, 6.447, 5.341], [10.14, 0.77, 12.498], [4.756, 4.007, 8.49], [4.605, 3.868, 11.306], [0.583, 4.335, 8.83], [7.132, 9.792, 9.815], [2.538, 1.435, 12.127], [0.914, 9.46, 9.08], [7.845, 2.907, 6.604], [2.115, 3.822, 14.033], [2.352, 10.073, 9.57], [8.814, 4.104, 6.082], [8.344, 1.584, 5.768], [6.611, 7.559, 8.4], [1.002, 4.284, 5.687], [5.262, 9.753, 6.759], [1.362, 9.98, 6.566], [8.335, 0.04, 6.29], [10.143, 5.045, 6.181], [9.924, 9.717, 12.863], [5.351, 8.254, 6.135], [4.28, 5.628, 15.704], [7.181, 9.397, 18.612], [2.798, 0.661, 8.394], [8.623, 5.947, 11.421], [8.015, -0.013, 10.958], [1.978, 2.925, 11.694], [9.176, 7.733, 5.979], [5.084, 4.227, 6.921], [10.095, 8.07, 7.276], [2.203, 3.553, 6.513], [0.196, 9.522, 7.631], [6.27, 3.27, 6.353], [4.989, 9.603, 8.346], [1.646, 4.509, 15.479], [9.394, 0.018, 7.546], [8.995, 0.943, 10.053], [4.888, 4.748, 9.987], [2.123, 1.965, 6.208], [3.859, 7.578, 10.8], [8.865, 9.245, 11.664], [6.482, 5.138, 10.2], [6.756, 10.362, 6.63], [8.835, 9.25, 5.362], [1.909, 0.891, 13.536], [3.642, 1.978, 15.521], [10.26, 2.956, 9.003], [2.582, 0.539, 6.795], [6.294, 7.138, 6.852], [3.024, 8.62, 9.841], [7.734, 7.048, 6.171], [1.063, 5.979, 15.135], [8.397, 3.366, 10.672], [7.603, 4.687, 11.266], [7.227, 3.949, 12.677], [3.213, 7.6, 12.254], [2.231, 0.397, 10.929], [10.331, 5.324, 7.784], [0.756, 3.31, 16.127], [0.736, 5.22, 10.141], [8.852, 2.408, 9.451], [5.317, 6.028, 16.885], [3.7, 4.014, 6.104], [6.01, 8.764, 9.332], [1.606, 8.813, 15.259], [1.764, 6.524, 22.985], [5.262, -0.159, 24.512], [0.014, 0.154, 22.686], [5.261, 2.648, 24.45], [1.716, 7.014, 20.738], [8.765, 1.274, 22.98], [8.859, 2.312, 12.775], [7.123, 6.772, 18.854], [1.762, -0.159, 24.508], [3.826, 8.442, 20.483], [0.507, 8.47, 12.718], [5.266, 7.901, 24.459], [5.265, 6.525, 22.989], [-0.061, 1.567, 18.795], [1.55, 1.416, 20.77], [3.515, 9.19, 24.084], [0.115, 9.509, 18.985], [0.016, 9.192, 24.082], [5.246, 6.772, 20.84], [3.514, 0.156, 22.692], [8.764, 5.089, 24.51], [5.259, 5.088, 24.512], [7.018, 7.933, 22.507], [0.898, 8.442, 17.122], [0.014, 5.408, 22.69], [2.09, 7.371, 14.0], [7.585, 1.794, 18.586], [1.762, 5.088, 24.506], [3.514, 5.408, 22.69], [1.76, 2.648, 24.445], [7.013, 5.409, 22.697], [8.987, 0.254, 16.823], [3.507, 2.678, 22.495], [0.011, 3.937, 24.075], [4.942, 0.058, 17.009], [0.014, 7.928, 22.504], [1.714, 4.037, 20.601], [5.292, 5.797, 18.936], [3.51, 3.938, 24.076], [5.263, 1.274, 22.983], [8.694, 9.323, 20.646], [1.558, -0.084, 17.242], [7.015, 9.191, 24.088], [10.234, 3.732, 12.684], [1.763, 1.273, 22.976], [6.977, 8.23, 20.376], [1.767, 7.899, 24.454], [8.762, 2.65, 24.449], [0.009, 2.679, 22.492], [1.602, 5.689, 19.151], [7.053, 2.649, 20.359], [-0.016, 2.95, 20.334], [5.293, 1.704, 20.832], [7.012, 2.682, 22.497], [7.014, 0.159, 22.699], [8.766, 7.9, 24.462], [9.525, 8.212, 16.498], [5.857, 4.188, 19.973], [7.012, 3.939, 24.081], [8.789, 0.157, 19.043], [10.318, 8.093, 20.443], [6.351, 2.204, 15.67], [8.769, -0.158, 24.51], [8.786, 5.503, 19.044], [5.412, 9.419, 20.82], [8.912, 2.226, 14.688], [3.766, 7.002, 15.018], [2.603, 1.773, 18.454], [3.522, 7.932, 22.502], [8.765, 6.769, 20.863], [8.765, 6.527, 22.99], [10.474, 6.861, 11.204], [2.106, 7.08, 17.804], [4.986, 1.742, 16.616], [3.481, 4.987, 19.069], [3.029, 4.749, 16.307], [1.345, 5.742, 12.507], [8.655, 4.011, 20.411], [4.974, 4.714, 14.555], [8.792, 1.444, 20.828], [1.594, 0.601, 19.072], [0.053, 4.394, 18.783], [4.907, 2.714, 17.954], [3.651, 2.985, 20.131], [8.037, 4.515, 17.478], [8.457, 2.667, 16.668], [10.268, 6.911, 18.816], [4.119, 1.469, 12.46], [4.58, 7.839, 18.7], [5.791, 8.57, 17.056], [9.373, 9.746, 14.366], [2.545, 9.795, 19.751], [7.39, 0.977, 12.065], [5.161, 3.087, 13.277], [7.186, 9.097, 15.611], [1.594, 1.254, 15.544]]}, "run_times": ["melt and quench of 2 cells with the learned potential PET-MAD, 64 runs (169 atoms): 2,076 to 7,426 s each on 4 vCPUs (AMD EPYC, Intel Xeon).", "r²SCAN relaxation, 126 runs (169 atoms): 527 to 4,284 s each on 16 vCPUs (AMD EPYC, Intel Xeon).", "HSE06 single point, 4 runs (169 atoms): 1,064 to 1,341 s each on 16 vCPUs (AMD EPYC, Intel Xeon).", "r²SCAN relaxation, with no result as it passed its time limit: 21,604 s on 16 vCPUs (Intel Xeon)."]}